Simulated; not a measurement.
{"formula": "Ca3AuIn3Si2", "space_group": "P-62m", "property": "electric field gradients and quadrupole couplings", "method": {"name": "r²SCAN", "program": "dft", "known_error": "In our tests on 74 crystals, 83 quadrupole couplings of various elements lay typically 10% from the measured ones, and within 25% four times in five, though small ones can be far off."}, "notes": ["Spin–orbit coupling is left out, which can move the gradients at and beside Au and In. In our tests it moved some heavy elements' by next to nothing, and Bi's in Bi₂Se₃ by over half."], "caution": "Some of these results are doubtful; see the notes after them.", "values": {"sites": null}, "structure": {"cell": {"a": 7.311, "c": 4.481}, "sites": [["Ca", "3f", 0.4177, 0, 0], ["Au", "1a", 0, 0, 0], ["In", "3g", 0.7474, 0, 0.5], ["Si", "2d", "1/3", "2/3", 0.5]], "relaxed_in": "r²SCAN", "starting_structure": "a calculated one from the Alexandria database"}, "ground_state": {"method": "r²SCAN", "program": "dft", "energy_above_hull_meV_per_atom": 61, "magnetic_order": "none"}, "notes_on_the_results": {"notes": ["The gradients are for atoms at rest. Vzz is the tensor's principal value of largest size, in 10²¹ V/m², and η its asymmetry. C_Q is the size of eQVzz/h, for ¹⁹⁷Au, which has spin 3/2 and Q = +547 mb (Stone, IAEA, INDC(NDS)-0833, 2021). None is given as a value, since a gradient at Au didn't settle.", "The gradient at Au didn't settle, since its Vzz of about −0.01 changes by 0.06 on a coarser mesh of k-points.", "Vzz at other sites: Ca −0.62, In −6.85, Si −4.58.", "At another element's site that isn't called unsure, a coarser mesh of k-points may change the gradient by up to a quarter, or by 0.04 × 10²¹ V/m² where it is small."]}, "run_times": {"this_property": ["r²SCAN single point with electric field gradients (9 atoms, 2,178 k-points, 800 eV cutoff): 58 s on 16 vCPUs (AMD EPYC).", "r²SCAN single point with electric field gradients (9 atoms, 1,134 k-points, 800 eV cutoff): 55 s on 4 vCPUs (AMD EPYC).", "Together these used 19 vCPU-minutes."]}}